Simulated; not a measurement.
{"formula": "Y2Zr3Ni2", "space_group": "C2/m", "property": "Bader charges", "method": {"name": "r²SCAN, with Bader's analysis of the density", "program": "our DFT code", "known_error": "In our tests on over 100 crystals, our DFT code's and VASP's mean charges of an element differed by 0.01 e in the median, and by about 0.3 e at most, in perchlorates, where our DFT code's match a calculation with all the electrons."}, "notes": ["Sites are numbered by element in the order of the structure's list, and are given only where an element's atoms differ by 0.05 e or more.", "A Bader charge is not an oxidation state: in a salt it's usually smaller, and in an alloy it also counts how the atoms share the space.", "Our own script averages the atoms' charges, and gives any maximum of the density on a bond between two like atoms of a non-metal or metalloid to those atoms.", "Electrons between the atoms, as in an electride, count as an atom's unless the density has a maximum there."], "structure": {"cell": {"a": 11.418, "b": 3.439, "c": 8.399, "beta": 112.34}, "sites": [["Y", "4i", 0.3444, 0, 0.2017], ["Zr", "2a", 0, 0, 0], ["Zr", "4i", 0.118, 0, 0.4307], ["Ni", "4i", 0.3513, 0, 0.7782]], "relaxed_in": "r²SCAN", "starting_structure": "a calculated one from the Alexandria database"}, "values": {"mean_charges_e": {"Y": 1.29, "Zr": 0.51, "Ni": -2.05}, "charges_of_unlike_sites_e": {"Zr1": 0.64, "Zr2": 0.44}, "mean_basin_volumes_Å3": {"Y": 18.4, "Zr": 22.4, "Ni": 24.3}}, "ground_state": {"method": "r²SCAN", "program": "our DFT code", "energy_above_hull_meV_per_atom": 63, "magnetic_order": "none"}, "run_times": {"this_property": ["Our DFT code, r²SCAN single point with Bader charges (7 atoms, 600 k-points): 14 s on 16 vCPUs (AMD EPYC)."]}}